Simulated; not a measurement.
{"formula": "Pd2PtAg", "space_group": "R3m", "property": "relaxed structure and formation energy", "method": {"name": "r²SCAN", "program": "dft", "known_error": "On alloys and other crystals with few anions or none in our tests, it missed measured formation enthalpies by 0.05 eV per atom and volumes by 1.5% on average. Its competing phases and elements may have used any of our builds. Put on one zero, their energies agreed within 0.13 meV per atom in nine of ten, but about one magnetic run in fifty ended in another state."}, "notes": ["A learned potential took the relaxation's first steps, and DFT finished it. No distortion of lower symmetry was looked for, except any that an order of spins or orbitals brings, so the crystal may be unstable against one.", "The values with spin–orbit coupling rest on a further run, with no atom moved and the spins started along c. All the others leave it out.", "The hull is built from a list of measured and predicted phases of these elements, in the same method. Most of those were relaxed by a learned potential and then loosely by DFT, which in a few left the potential's cell as it was.", "In our tests the cohesive energies of 22 transition metals missed by 0.4 eV per atom on average, and a compound carries its elements' errors in proportion.", "The states at the Fermi level are averaged over about 0.1 eV.", "A label such as Pd1 counts that element's sites, in the structure's order.", "The formation energy is relative to fcc Pd (ferromagnetic in r²SCAN, unlike the real metal; the moments lower that metal by about 10 meV per Pd atom), fcc Pt and fcc Ag."], "caution": "Some of these results are doubtful; see the notes after them.", "values": {"formation_energy_eV_per_atom": -0.027, "energy_above_hull_meV_per_atom": 38, "cohesive_energy_eV_per_atom": 4.21, "band_gap_eV": 0.0, "states_at_fermi_level_per_eV_per_atom": 0.98, "unenhanced_sommerfeld_coefficient_mJ_per_K2_per_mol_of_atoms": 2.32, "density_g_per_cm3": 13.8, "volume_Å3_per_atom": 15.51, "magnetic_order": "ferromagnetic", "kind_of_order_is_decided_in_this_method": false, "net_moment_μB_per_formula_unit": 0.68, "formation_energy_with_spin_orbit_eV_per_atom": -0.03, "band_gap_with_spin_orbit_eV": 0.0, "states_at_fermi_level_with_spin_orbit_per_eV_per_atom": 1.08, "dimensions_of_bonding": 3, "is_polar": true, "nearest_neighbours_Å": {"Ag–Ag": 2.78, "Pd–Pd": 2.78, "Pt–Pt": 2.78}, "neighbours": {"Pd1": "6 Pd at 2.78 Å, 3 Pt at 2.80 Å and 3 Ag at 2.85 Å [anticuboctahedron]", "Pd2": "6 Pd at 2.78 Å, 3 Pt at 2.80 Å and 3 Ag at 2.84 Å [cuboctahedron]", "Pt": "6 Pt at 2.78 Å and 6 Pd at 2.80 Å [cuboctahedron]", "Ag": "6 Ag at 2.78 Å and 6 Pd (3 at 2.84 and 3 at 2.85 Å) [anticuboctahedron]"}, "lowest_mixture_of_other_formulas": [{"formula": "PdAg", "space_group": "R-3m", "share_of_atoms": 0.5, "formation_energy_eV_per_atom": -0.076, "structure_is_from": "the Materials Project"}, {"formula": "PdPt", "space_group": "R-3m", "share_of_atoms": 0.5, "formation_energy_eV_per_atom": -0.04, "structure_is_from": "the Materials Project"}], "energy_above_that_mixture_meV_per_atom": 31}, "structure": {"cell": {"a": 2.776, "c": 27.884}, "sites": [["Pd", "3a", 0, 0, 0], ["Pd", "3a", 0, 0, 0.1687], ["Pt", "3a", 0, 0, 0.5841], ["Ag", "3a", 0, 0, 0.7512]], "relaxed_in": "r²SCAN", "before_relaxation": {"source": "a calculated one from the Alexandria database", "space_group": "R3m", "cell": {"a": 2.802, "c": 28.17}, "sites": [["Pd", "3a", 0, 0, 0], ["Pd", "3a", 0, 0, 0.169], ["Pt", "3a", 0, 0, 0.5843], ["Ag", "3a", 0, 0, 0.7514]]}}, "notes_on_the_results": {"notes": ["The crystal lies 38 meV per atom above another structure of this formula, one from OQMD in space group Cmmm. That structure has a formation energy of −0.066 eV per atom and 15.4 Å³ per atom, and is listed with 4 atoms in its primitive cell. On its own mesh of k-points, that structure's gap is zero in r²SCAN.", "The magnetic order is undecided, since the lowest states are too close to rank with confidence. DFT often gives a metal weak moments that the real one lacks, so this one's may not be real.", "Spin–orbit coupling takes its largest spin moment from 0.25 to 0.16 μB."]}, "run_times": {"relaxation_and_ground_state": ["The learned potential PET-MAD, first guess at the structure, which DFT may not use (4 atoms): 15 s on 4 vCPUs (AMD EPYC).", "r²SCAN single point, 10 runs: from 15 s (4 atoms, 784 k-points, light settings) to 1.7 min (8 atoms, 392 k-points, spin-polarised, light settings) on 4 vCPUs (Intel Xeon), summing to 6.6 min.", "r²SCAN single point (8 atoms, 1,728 k-points, spin-polarised): 45 s on 16 vCPUs (Intel Xeon).", "r²SCAN relaxation, 2 runs (4 atoms, 675 k-points, spin-polarised, 5 steps): 36 to 37 s each on 4 vCPUs (Intel Xeon).", "r²SCAN relaxation (4 atoms, 3,456 k-points, spin-polarised, 5 steps): 41 s on 16 vCPUs (Intel Xeon).", "r²SCAN single point, 8 runs (8 atoms, 392 k-points, spin-polarised, light settings): 49 to 81 s each on 16 vCPUs (Intel Xeon), summing to 8.2 min.", "r²SCAN single point with band energies (4 atoms, 3,456 k-points, bands at 338 k-points, spin-polarised): 49 s on 16 vCPUs (Intel Xeon).", "r²SCAN single point with density of states (4 atoms, 2,646 k-points, spin-polarised): 13 s on 16 vCPUs (AMD EPYC).", "r²SCAN+SOC single point with density of states (4 atoms, 2,646 k-points): 75 s on 16 vCPUs (Intel Xeon).", "Together these used 3.7 vCPU-hours."]}}